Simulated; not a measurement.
{"what": "The passage of one Cu atom through graphene with a six-atom hole (one ring).", "series": ["Metals through graphene with a six-atom hole (one ring) (the metal changes)", "Cu through openings in graphene (the opening changes)", "Cu through sheets with a six-atom hole (one ring) (the sheet changes)"], "method": "Plane-wave PAW DFT in our DFT code, with a smooth cutoff about 450 eV, Gaussian smearing of 0.05 eV, a dipole correction and a search for lower electronic states at each minimum and top. Structures, and every value that names no other method, are from r²SCAN+rVV10 on a shifted 2×2 k-mesh, at its own lattice constant. The values of HSE06+rVV10, rev-vdW-DF2, RPBE are single points at those structures, and not their own minima or saddles. HSE06's rVV10 has our DFT code's own fitted damping. RPBE has no dispersion. Each value under energies includes the change that r²SCAN+rVV10 gave on a shifted 4×4 k-mesh. The periodic cell is neutral, with one guest, and the sheet free-standing, with no substrate, metal film or field. Energies are static, with no zero-point or thermal terms, and with collinear spin and no spin–orbit coupling.", "search": "The learned potential PET-MAD-S 1.6 proposed the structures: it dropped the atom on up to ten spots of each face (or of one, where they're alike) and put it at 16 random places in the sheet, all within 3.4 Å of the defect's middle. The minima and tops given here were then relaxed in r²SCAN+rVV10, with every atom free and the cell fixed, the tops by a climbing elastic band. The atom was also dropped into the widest channel in r²SCAN+rVV10 itself. The path is the lowest over all those hops, which may be joined through copies by symmetry. Hops that looked far lower than the highest weren't climbed. No path was tried on which the atom stays behind in place of one of the sheet's, so a lower route may exist. The landings and the path were chosen on the coarser k-mesh. In choosing the deepest minimum, one more within 0.15 eV of the lowest was also compared on the finer one.", "lab_check": "The barriers are unchecked, as we found no measured one for a metal's passage through a known opening. Against related measurements, mostly on supported sheets or bulk crystals, r²SCAN+rVV10 missed two of our marks. Taking a top under the free atom's energy plus 0.3 eV as passable, it gave 4 of 5 reported outcomes (3 of them inferred with DFT's help), but not the only one that was blocked, Au at bilayer silica. For K on graphene it gave a binding 46% (0.46 eV) stronger, and a height just over 7% lower, than those on graphite, against marks of 25% and 7%. It met our marks on 6 bond lengths in graphene's holes (1.2% off on average; 4 are EXAFS fits of N-doped carbon powders) and on adatoms' sites and magnetism (5 of 6 right, but not Co's site).", "known_errors": "The search can miss a lower path or minimum. A second one, with other random starts and twice the effort, moved 5 of 58 random cases' barriers by over 0.1 eV: one down by 0.4 eV (53%), and four up by 8 to 14%. Another learned potential led DFT to a barrier over 0.1 eV lower in 2 of 27 (by 4 to 5%), and to such a deeper minimum in 1 of 28 (by 7% of its binding). Cells about twice as large moved 10 barriers by 0.05 eV on average (1.5% of their mean, but 45% of the smallest), and their binding energies by up to 7%, though the cases that depend most on the k-mesh weren't among them. In 4 cases VASP, on the same structures, differed by up to 0.02 eV in the barrier (at most 8%) and up to 0.13 eV in the binding energy (29% of that one).", "definitions": "A minimum counts if the guest has pulled none of the sheet's atoms from its place and lies within 4.2 Å of the defect's axis, or else only where no other was found. A landing is the lowest such one that an atom dropped from that side relaxed into, which can lie within the sheet, or at which the proposed paths stopped at over 0.5 Å from the middle on that side, if the way from there has the same top. A barrier is the path's top over that landing, so it leaves out the energy to get away again afterwards. The binding energy is the free atom's and the empty sheet's, less that of the deepest minimum that counts, which needn't lie on the path. A height is over the sheet's middle plane, as that lies about the atom. The solid metal is fcc Cu.", "empty_sheet": {"cell": "C66", "unstrained_lattice_constant_A": 2.455, "faces_are_alike": true, "widest_straight_channel_radius_to_the_nuclei_A": 2.92, "buckling_A": 0.0, "cell_moment_muB": {"r²SCAN+rVV10": 0.0, "HSE06+rVV10": 0.0, "rev-vdW-DF2": 0.0, "RPBE": 0.0}, "work_function_of_the_upper_face_eV": 4.36, "about": "This is the lowest form that was found from starts near the plain cut. One whose atoms have hopped to other sites could be lower.", "largest_move_as_the_opening_relaxed_A": 0.09}, "free_atom_moment_muB": {"r²SCAN+rVV10": 1.0, "HSE06+rVV10": 1.0, "rev-vdW-DF2": 1.0, "RPBE": 1.0}, "outcome": "From above the atom relaxes as far as it does from below, so no barrier was found on the way in. What holds it back is the depth of its minimum. In r²SCAN+rVV10 the opening holds the atom 4.5 eV more tightly than the perfect sheet does, so getting away costs more than passing.", "energies": {"barrier_from_above_eV": {"r²SCAN+rVV10": 0.0}, "binding_energy_eV": {"r²SCAN+rVV10": 5.12, "HSE06+rVV10": 4.64, "rev-vdW-DF2": 5.42, "RPBE": 4.9}, "deepest_minimum_over_the_solid_metal_eV": {"r²SCAN+rVV10": -0.99}, "deepest_minimum_over_an_adatom_on_the_perfect_sheet_eV": {"r²SCAN+rVV10": -4.5, "HSE06+rVV10": -4.38, "rev-vdW-DF2": -5.04, "RPBE": -5.0}}, "agreement": {"binding_energy": "The 4 functionals span 0.78 eV (15% of r²SCAN+rVV10's value), and agree on the sign."}, "landing_from_above": {"height_A": 0.0, "nearest_neighbours_A": {"C": [1.86]}, "guest_hirshfeld_moment_muB": 0.03, "guest_bader_charge_e": 0.67, "largest_move_of_a_sheet_atom_A": 0.19, "cell_moment_muB": {"r²SCAN+rVV10": 0.96, "HSE06+rVV10": 1.0, "rev-vdW-DF2": 0.89, "RPBE": 0.95}, "work_function_of_the_upper_face_eV": 4.81}, "structures": {"about": "Cartesian positions in Å, from r²SCAN+rVV10, of the guest and of 24 of the sheet's atoms about its way.", "cell": [[14.728, 0.0, 0.0], [-7.364, 12.755, 0.0], [0.0, 0.0, 14.0]], "empty": ["C -1.22 3.55 0.00", "C 0.00 2.92 0.00", "C 2.46 -2.83 0.00", "C 2.53 -1.46 0.00", "C 2.53 1.46 0.00", "C 3.68 0.71 0.00", "C 1.22 3.55 0.00", "C 2.46 2.83 0.00", "C 3.68 -0.71 0.00", "C -3.69 -3.55 0.00", "C -4.92 -1.42 0.00", "C -4.92 1.42 0.00", "C -3.68 0.71 0.00", "C -1.23 -4.97 0.00", "C -2.46 -2.83 0.00", "C -1.22 -3.55 0.00", "C -3.68 -0.71 0.00", "C -2.53 -1.46 0.00", "C -2.53 1.46 0.00", "C -3.69 3.55 0.00", "C -2.46 2.83 0.00", "C 1.23 -4.97 0.00", "C 0.00 -2.92 0.00", "C 1.22 -3.55 0.00"], "landing_from_above": ["Cu -0.93 -0.51 0.01", "C -1.21 3.51 -0.01", "C 0.02 2.92 -0.02", "C 2.43 -2.80 0.00", "C 2.54 -1.44 -0.02", "C 2.55 1.47 -0.03", "C 3.70 0.72 -0.03", "C 1.24 3.55 -0.02", "C 2.47 2.84 -0.02", "C 3.69 -0.70 -0.02", "C -3.71 -3.55 0.02", "C -4.93 -1.44 0.00", "C -4.90 1.41 0.00", "C -3.67 0.69 0.00", "C -1.23 -4.94 0.03", "C -2.48 -2.84 0.02", "C -1.24 -3.52 0.02", "C -3.70 -0.73 0.01", "C -2.52 -1.46 0.02", "C -2.42 1.32 0.00", "C -3.66 3.50 0.00", "C -2.42 2.74 0.00", "C 1.20 -4.92 0.02", "C -0.07 -2.75 0.02", "C 1.16 -3.47 0.01"]}, "run_times": ["relaxation with r²SCAN+rVV10 in our DFT code (2 atoms): 4 s on 8 vCPUs (AMD EPYC).", "starting structures, relaxed by the learned potential PET-MAD-S 1.6 (66 atoms): 50 s on 4 vCPUs (AMD EPYC).", "r²SCAN+rVV10 relaxations in our DFT code, with searches for lower electronic states, 22 runs (66 to 67 atoms): 90 to 258 s each on 16 vCPUs (AMD EPYC).", "a search for resting places and paths, by the learned potential PET-MAD-S 1.6 (67 atoms): 97 s on 8 vCPUs (AMD EPYC).", "single points in our DFT code, with searches for lower electronic states, by r²SCAN+rVV10, rev-vdW-DF2, RPBE, 4 runs (1 to 67 atoms): 31 to 520 s each on 16 vCPUs (AMD EPYC).", "HSE06+rVV10 single point in our DFT code, started from r²SCAN+rVV10's, with searches for lower electronic states, 3 runs (1 to 67 atoms): 21 to 51 s each on one H200.", "r²SCAN+rVV10 relaxation of the solid metal in our DFT code (1 atoms): 8 s on 8 vCPUs (AMD EPYC)."]}